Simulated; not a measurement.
{"formula": "MgZrSb", "space_group": "I4/mmm", "property": "relaxed structure and formation energy", "method": {"name": "r²SCAN", "program": "dft", "known_error": "On compounds other than oxides and halides in our tests, it missed measured formation enthalpies by 0.06 eV per atom and volumes by 1.6% on average. Its competing phases and elements may have used any of our builds. Put on one zero, their energies agreed within 0.13 meV per atom in nine of ten, but about one magnetic run in fifty ended in another state."}, "notes": ["A learned potential took the relaxation's first steps, and DFT finished it. No distortion of lower symmetry was looked for, except any that an order of spins or orbitals brings, so the crystal may be unstable against one.", "The values with spin–orbit coupling rest on a further run, with no atom moved. All the others leave it out.", "The hull is built from a list of measured and predicted phases of these elements, in the same method. Most of those were relaxed by a learned potential and then loosely by DFT, which in a few left the potential's cell as it was.", "In our tests the cohesive energies of 22 transition metals missed by 0.4 eV per atom on average, and a compound carries its elements' errors in proportion.", "The states at the Fermi level are averaged over about 0.1 eV.", "The formation energy is relative to hcp Mg, ω-Zr (lower in r²SCAN than its usual form) and rhombohedral Sb."], "structure": {"cell": {"a": 4.364, "c": 14.818}, "sites": [["Mg", "4e", 0, 0, 0.1607], ["Zr", "4c", 0, 0.5, 0], ["Sb", "4e", 0, 0, 0.3558]], "relaxed_in": "r²SCAN", "before_relaxation": {"source": "a calculated one, made by putting other elements into a structure from the Materials Project or the Crystallography Open Database and relaxing it with the learned potential PET-OMat", "space_group": "I4/mmm", "cell": {"a": 4.365, "c": 14.838}, "sites": [["Mg", "4e", 0, 0, 0.1592], ["Zr", "4c", 0, 0.5, 0], ["Sb", "4e", 0, 0, 0.3554]]}}, "values": {"formation_energy_eV_per_atom": -0.59, "energy_above_hull_meV_per_atom": 48, "cohesive_energy_eV_per_atom": 3.91, "band_gap_eV": 0.0, "states_at_fermi_level_per_eV_per_atom": 0.47, "unenhanced_sommerfeld_coefficient_mJ_per_K2_per_mol_of_atoms": 1.11, "density_g_per_cm3": 5.59, "volume_Å3_per_atom": 23.52, "magnetic_order": "none", "formation_energy_with_spin_orbit_eV_per_atom": -0.589, "band_gap_with_spin_orbit_eV": 0.0, "states_at_fermi_level_with_spin_orbit_per_eV_per_atom": 0.47, "dimensions_of_bonding": 3, "is_polar": false, "nearest_neighbours_Å": {"Mg–Sb": 2.89, "Zr–Sb": 3.05}, "neighbours": {"Mg": "5 Sb (1 at 2.89 and 4 at 3.10 Å) and 4 Zr at 3.23 Å", "Zr": "4 Sb at 3.05 Å, 4 Zr at 3.09 Å and 4 Mg at 3.23 Å", "Sb": "5 Mg (1 at 2.89 and 4 at 3.10 Å) and 4 Zr at 3.05 Å"}, "lowest_mixture_of_other_formulas": [{"formula": "Zr10Sb7", "space_group": "P-31m", "share_of_atoms": 0.567, "formation_energy_eV_per_atom": -0.831, "structure_is_from": "our own calculations"}, {"formula": "Mg3Sb2", "space_group": "Ia-3", "share_of_atoms": 0.25, "formation_energy_eV_per_atom": -0.517, "structure_is_from": "the Materials Project"}, {"formula": "Mg", "share_of_atoms": 0.183}], "energy_above_that_mixture_meV_per_atom": 10}, "notes_on_the_results": {"notes": ["The crystal lies 48 meV per atom above another structure of this formula, one from Alexandria in space group P4/nmm. That structure has a formation energy of −0.638 eV per atom and 23.3 Å³ per atom, and is listed with 6 atoms in its primitive cell. On its own mesh of k-points, that structure's gap is zero in r²SCAN.", "The Mg₃Sb₂ in the mixture lies 21 meV per atom below its usual form, which is in space group P-3m1 (COD 1539534).", "No lower state came from starting with parallel or opposed spins."]}, "run_times": {"relaxation_and_ground_state": ["r²SCAN single point, 13 runs: from 3 s (6 atoms, 243 k-points, light settings) to 19 s (6 atoms, 800 k-points) on 4 vCPUs, summing to 2.3 min.", "r²SCAN relaxation (6 atoms, 288 k-points, 5 steps): 7 s on 4 vCPUs (Intel Xeon 6975P-C).", "r²SCAN single point with band energies (6 atoms, 400 k-points, bands at 172 k-points): 20 s on 4 vCPUs (Intel Xeon Platinum 8488C).", "r²SCAN single point with density of states (6 atoms, 147 k-points, 1,176-point k-mesh for the density of states): 29 s on 4 vCPUs (AMD EPYC 7R43).", "r²SCAN+SOC single point with density of states (6 atoms, 147 k-points, 1,176-point k-mesh for the density of states): 24 s on 4 vCPUs (AMD EPYC).", "Together these used 15 vCPU-minutes."]}}